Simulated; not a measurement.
{"formula": "Sc5Tc2O12", "space_group": "C2/m", "property": "refractive index and optical absorption", "method": {"name": "r²SCAN by independent particles, moved to HSE06's gap, without excitons, local fields, phonons or spin–orbit coupling", "program": "dft", "known_error": "We have no test on magnets, and in our tests on 54 other crystals with direct gaps over 1.2 eV, it missed the refractive index measured below the gap by 3% on average."}, "notes": ["The onsets share the error of HSE06's gap. In our one test on a magnet of a 4d or 5d metal HSE06's gap was about 2 eV wider than the measured one, and in 44 magnetic insulators of 3d metals it missed by 0.7 eV on average.", "The remaining notes are on the crystal's structure and ground state.", "r²SCAN can choose the wrong magnetic order, or give one to a crystal that really has none."], "caution": "Some of these results are doubtful; see the notes after them.", "structure": {"cell": {"a": 11.587, "b": 5.452, "c": 7.094, "beta": 107.68}, "sites": [["Sc", "2a", 0, 0, 0], ["Sc", "4i", 0.2983, 0, 0.1395], ["Sc", "4i", 0.3153, 0, 0.6946], ["Tc", "4h", 0, 0.22, 0.5], ["O", "4i", 0.0132, 0, 0.2934], ["O", "4i", 0.4966, 0, 0.6885], ["O", "8j", 0.1503, 0.2522, 0.0631], ["O", "8j", 0.173, 0.254, 0.6033]], "relaxed_in": "r²SCAN", "starting_structure": "a calculated one from the Alexandria database"}, "values": {"refractive_index_at_long_wavelengths": 2.39, "electronic_permittivity": 5.73, "refractive_index_at_589_nm": 2.32, "refractive_index_at_589_nm_by_polarisation": {"along b": 2.4, "along c": 2.14, "perpendicular to the bc plane": 2.53}, "birefringence_at_long_wavelengths": 0.34, "birefringence_at_589_nm": 0.388, "abbe_number": null, "onset_of_direct_absorption_at_1_per_μm_eV": 1.87, "onset_above_band_gap_eV": 0.52, "onset_of_direct_absorption_at_10_per_μm_eV": 1.98, "direct_absorption_at_589_nm_per_μm": 14, "efficiency_of_an_ideal_solar_cell_0.5_μm_thick_by_direct_absorption_percent": 17.3}, "ground_state": {"method": "r²SCAN", "program": "dft", "energy_above_hull_meV_per_atom": 24, "magnetic_order": "ferrimagnetic", "kind_of_order_is_decided_in_this_method": false}, "notes_on_the_results": {"notes": ["Every transition is moved up by 1.23 eV, which makes the least direct gap 1.68 eV, as in HSE06. The band gap in HSE06 is 1.35 eV, and without a phonon or the flip of a spin nothing is absorbed between the two.", "The transition across r²SCAN's least direct gap is forbidden or nearly so: its Kane energy 2|p|²/m is under 0.01 eV. The first transition at that point whose mean Kane energy is 1 eV or more lies 2.05 eV higher.", "Some polarisation reaches 1 per μm at 1.80 eV, and at 1.89 eV all of them do, a spread of 0.09 eV. The first polarisation lies at 34° from c and the last at 14° from c, 48° apart.", "Up to 9 eV, the mean ε₂, smoothed by 0.1 eV, has peaks of 2.7 at 2.1 eV, 1.7 at 2.9 eV and 6.5 at 5.2 eV.", "Light of 589 nm lies above the direct gap, so the index there is the real part of a complex one, which we haven't tested and which can change fast with the wavelength. The mean index doesn't rise from 656 nm to 486, where it is 2.94 and 2.40, so it has no Abbe number.", "Sunlight (AM1.5G) offers 34.6 mA/cm² above the band gap of 1.35 eV, of which a film 500 nm thick on a mirror, with no reflection at its front, absorbs 18.1 by direct transitions. With only the radiative loss of a perfect absorber with that gap, a film's efficiency would be 17.3%. That is as uncertain as the absorption near the edge.", "The shift exceeds the gap that it corrects, so the strength of the absorption near the edge is uncertain. Where that absorption is strong, the index is uncertain too, even at long wavelengths. In a magnet one shift for all transitions is crude, and those within an ion's own shell, which colour many such crystals, are missing. Its magnetic order, with its orbitals, has less symmetry than the given structure, and so adds to any difference between polarisations. Domains, or warmth, would average that part out.", "HSE06 can hold up moments and open a false gap in a compound of a 4d or 5d metal that is really a metal, as many ruthenates and molybdates are.", "The remaining notes are on the crystal's structure and ground state.", "The magnetic order is undecided, since the runs disagree on how the lowest states rank.", "In its magnetic order, a distortion shifts atoms by up to 0.06 Å, which is averaged out in the structure that is given.", "Without a U, the gap in r²SCAN of a compound with moments on an open d shell can be several times too narrow."]}, "run_times": {"this_property": ["HSE06 single point with band energies (38 atoms, 25 k-points, bands at 7 k-points, spin-polarised): 2.0 min on 32 vCPUs (Intel Xeon).", "r²SCAN single point with independent-particle optics (38 atoms, 120 k-points, 327 bands, k·p interpolation between the k-points, spin-polarised): 4.9 min on 16 vCPUs (Intel Xeon).", "r²SCAN single point with independent-particle optics (38 atoms, 120 k-points, 1 k-point for the optics, 113 empty bands, spin-polarised): 4.2 min on 16 vCPUs (Intel Xeon).", "Together these used 3.5 vCPU-hours."]}}